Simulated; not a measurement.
{"formula": "NaCoZr2F11", "space_group": "C2/m", "property": "altermagnetism and spin splitting", "method": {"name": "r²SCAN+U (U = 2.3 eV on Co)", "program": "dft", "known_error": "Its classing of a given order agreed with a second analysis for all 137 antiferromagnets in our tests, so it is as sure as the calculated order and structure."}, "notes": ["These values belong to the calculated collinear order, which may well not be the real one, and another order would have others.", "In the calculated order, spins are opposed in half of the Co–Co pairs at 5.67 Å and in all at 6.70 Å. The real crystal's pattern can be another.", "The remaining notes are on the crystal's structure and ground state.", "In our tests on five chlorides and bromides, the gap in r²SCAN with a U was up to 1.5 eV too narrow. We have tested no fluoride, whose gap may be several eV too narrow.", "r²SCAN+U can choose the wrong magnetic order, or give one to a crystal that really has none."], "caution": "The crystal's structure or ground state is in some doubt; see the notes after the results.", "structure": {"cell": {"a": 9.134, "b": 6.704, "c": 7.792, "beta": 116.32}, "sites": [["Na", "2a", 0, 0, 0], ["Co", "2c", 0, 0, 0.5], ["Zr", "4i", 0.4943, 0, 0.7646], ["F", "2d", 0, 0.5, 0.5], ["F", "4g", 0, 0.328, 0], ["F", "4i", 0.2467, 0, 0.6502], ["F", "4i", 0.2672, 0, 0.1078], ["F", "8j", 0.0167, 0.2039, 0.3109]], "relaxed_in": "r²SCAN+U (U = 2.3 eV on Co)", "starting_structure": "a measured one from the Crystallography Open Database"}, "values": {"is_altermagnet": false, "largest_spin_moment_within_a_sphere_μB": 2.66}, "ground_state": {"method": "r²SCAN+U", "program": "dft", "energy_above_hull_meV_per_atom": 6, "magnetic_order": "antiferromagnetic", "kind_of_order_is_decided_in_this_method": false}, "notes_on_the_results": {"notes": ["It isn't an altermagnet, since a translation takes one spin's atoms to the other's, which makes the two spins' bands the same at every k-point. None of the orders that were searched is one.", "The remaining notes are on the crystal's structure and ground state.", "The magnetic order is undecided, since the lowest states are too close to rank with confidence.", "The gap depends on the order: in r²SCAN+U and on the same k-points, another state, with a net moment of 3.0 μB per formula unit, has a gap that is 0.06 eV narrower."]}}